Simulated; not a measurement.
{"formula": "Ca2Au7Al12", "space_group": "P-3", "property": "optical response and colour of a metal", "method": {"name": "r²SCAN", "program": "dft", "known_error": "In our tests on 21 metals, its reflectance near 633 nm missed the measured one by 4 percentage points in the median, but by 19 to 28 in copper, TiN and AuAl₂, and in an earlier test by 38 in VN."}, "notes": ["The spectrum is that of independent particles, without local fields or spin–orbit coupling. The free electrons' damping isn't calculated, but taken as 0.1 eV. The transitions between bands are smeared by 0.1 eV, and their lifetimes, which would smooth peaks and dips, are left out.", "A reflectance is a flat surface's at normal incidence, and the colour is that of its mirror reflection in daylight. They and ε are means over polarisations. The film is free-standing and has that mean ε, and the sunlight is AM1.5G. The sphere is far smaller than the wavelength, and a value for a range is a mean over photon energy. The dip is the lowest clear local minimum from 390 to 750 nm, and its place is only rough.", "r²SCAN puts the filled d bands of Au too high, so any transitions from them begin too low, in a true metal by some tenths of an eV.", "The lowest plasmon is taken as the first energy at which ε₁ rises through zero with an ε₂ under 2, or under 5 if that zero is sharp. The strongest peak of energy loss can lie far higher. Over 8 eV ε₁ often grazes zero, so the plasmon can be many eV wide, and another zero could have counted. Its energy hasn't been tested against measurement."], "structure": {"cell": {"a": 10.457, "c": 4.081}, "sites": [["Ca", "2d", "1/3", "2/3", 0.2391], ["Au", "1a", 0, 0, 0], ["Au", "6g", 0.1226, 0.4116, 0.7374], ["Al", "6g", 0.0501, 0.616, 0.7506], ["Al", "6g", 0.1147, 0.8468, 0.2347]], "relaxed_in": "r²SCAN", "starting_structure": "a calculated one from the Alexandria database"}, "values": {"unscreened_plasma_energy_of_free_electrons_eV": 4.54, "least_unscreened_plasma_energy_over_polarisations_eV": 4.23, "polarisation_of_plasmon_and_onset": "along c", "lowest_plasmon_eV": 14.35, "interband_onset_eV": null, "reflectance_percent": {"450 nm": 57, "550 nm": 56, "633 nm": 62, "650 nm": 63}, "permittivity_at_633_nm": {"ε1": -8.0, "ε2": 20}, "dip_in_reflectance": {"wavelength_nm": 520, "reflectance_percent": 55}, "interband_ε2": {"0.5 eV": 83, "0.75 eV": 57, "1 eV": 47, "1.25 eV": 30, "1.5 eV": 27, "2 eV": 19, "3 eV": 16, "5 eV": 4.6}, "plasmonic_quality_−ε1/ε2_at_633_nm": 0.41, "colour_CIELAB": {"L*": 80, "a*": 4, "b*": 0, "C*": 4}, "sunlight_absorbed_by_an_opaque_piece_percent": 34, "daylight_through_a_10_nm_film_percent": 24, "width_of_hyperbolic_range_eV": 0.0, "absorption_of_a_small_sphere_in_water_um2_per_um3": {"400 to 700 nm": 15, "700 to 1350 nm": 4.5}, "mean_interband_ε2_from_800_to_2500_nm": 46}, "ground_state": {"method": "r²SCAN", "program": "dft", "energy_above_hull_meV_per_atom": 50, "magnetic_order": "none"}, "notes_on_the_results": {"notes": ["The free electrons' plasma energy is 4.54 eV (4.2 across c and 5.1 along c). The plasmon is given for light polarised along c, where the crystal conducts best. With the transitions between bands, the lowest plasmon lies at 14.35 eV, where that polarisation's ε₁ rises through zero and ε₂, with the free electrons' part, is 0.93.", "For light polarised along c, the ε₂ of the transitions between bands is already over 1 at 0.3 eV, the lowest energy that is looked at, so no onset is given. A clear window, in which it stays under 1 just above the plasmon, is looked for only where the plasmon lies under 5 eV.", "At 633 nm, depending on the polarisation, it reflects 63% across c and 61% along c, a contrast of 2 points.", "The absorption of a small sphere of it in water has no strong, clear peak between 0.5 and 5 eV, but rises to 112 μm² per μm³ by 5 eV. The sphere's plasmon needs ε₁ near −3.5 and a small ε₂."]}, "run_times": {"this_property": ["r²SCAN single point with independent-particle optics (21 atoms, 192 k-points, 222 bands, k·p interpolation between the k-points): 81 s on 16 vCPUs (AMD EPYC)."]}}